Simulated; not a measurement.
{"formula": "YRh6In5", "space_group": "Cmmm", "property": "orbital make-up of the electronic states", "method": {"name": "r²SCAN, with Löwdin's projections of the states", "program": "our DFT code", "known_error": "In our tests on 61 crystals, our DFT code and VASP agreed within 0.05 eV on a centre and 1 point on a share nine times in ten, but another choice of orbitals often changes a share by 10 to 60% of itself, and typically moves a centre by 0.1 eV, or by 0.3 for an early metal's d and 0.7 for a metal's p."}, "notes": ["Our DFT code projects the states on free atoms' orbitals, made orthogonal by Löwdin's method, and our own script averages over energy, so counts and shares are approximate.", "A shell's centre is the mean energy of the middle 80% of its filled states, over all its element's atoms, and its marks are the means around their 10% and 90% points. Its count includes its share of the bonds, so a formally empty shell has one too.", "Energies are from the Fermi level, and states are counted down to −12 eV, or −17 for Y 4d, In 5s and In 5p. A shell may have gaps between its marks, so its centre is a mean and needn't be a level. Weight in a distant band can pull a mark far out, and the centre too.", "Densities of states are of both spins, and are converged to about 5%, except beside narrow peaks and in dips. Those at the Fermi level are averaged over about 0.1 eV, so beside a steep edge they take in its tail.", "The rest of the states lies in shells that aren't named, such as most elements' outer s, or in no orbital, as between the atoms. Most metals' empty p shells aren't projected on, so their neighbours' counts and shares take in part of that weight.", "The d shell of Y is wide enough to take in part of the neighbours' states, so its weight in the filled states and at the Fermi level can be too high.", "These states are calculated without spin–orbit coupling, which would split In 5p."], "structure": {"cell": {"a": 4.516, "b": 13.557, "c": 6.64}, "sites": [["Y", "2a", 0, 0, 0], ["Rh", "4l", 0, 0.5, 0.2618], ["Rh", "8n", 0, 0.1701, 0.2553], ["In", "2d", 0, 0, 0.5], ["In", "4i", 0, 0.3335, 0], ["In", "4j", 0, 0.334, 0.5]], "relaxed_in": "r²SCAN", "starting_structure": "a calculated one from the Alexandria database"}, "values": {"filled_shells": {"Y 4d": {"electrons_per_atom": 2.1, "centre_eV": -3.17, "lower_mark_eV": -6.2, "upper_mark_eV": -1.1}, "Rh 4d": {"electrons_per_atom": 8.5, "centre_eV": -2.51, "lower_mark_eV": -4.3, "upper_mark_eV": -1.3}, "In 5s": {"electrons_per_atom": 1.0, "centre_eV": -6.84, "lower_mark_eV": -8.9, "upper_mark_eV": -3.8}, "In 5p": {"electrons_per_atom": 2.0, "centre_eV": -3.9, "lower_mark_eV": -7.4, "upper_mark_eV": -1.3}}, "states_at_the_fermi_level_per_eV_per_atom": 0.34, "mean_states_per_eV_per_atom_in_ranges_from_the_fermi_level": {"−1.5 to 0 eV": 0.52, "−0.3 to 0 eV": 0.32, "0 to 0.3 eV": 0.43, "0 to 1.5 eV": 0.44}, "shares_at_the_fermi_level_percent": {"Rh 4d": 63, "In 5p": 22, "Y 4d": 5, "In 5s": 2, "the rest": 7}, "states_at_the_fermi_level_per_eV_per_atom_of_its_element": {"Y 4d": 0.22, "Rh 4d": 0.43, "In 5s": 0.02, "In 5p": 0.18}}, "ground_state": {"method": "r²SCAN", "program": "our DFT code", "energy_above_hull_meV_per_atom": 3, "magnetic_order": "none"}, "notes_on_the_results": {"notes": ["Within 1.5 eV of the Fermi level the density of states, per eV and atom and averaged over about 0.1 eV, is highest (1.81) at the lower end of that range. Within 1.5 eV of the Fermi level it is lowest (0.20) at −0.40 eV."]}, "run_times": {"this_property": ["Our DFT code, r²SCAN single point with density of states (12 atoms, 384 k-points, 2,250-point k-mesh for the density of states): 50 s on 16 vCPUs (AMD EPYC)."]}}